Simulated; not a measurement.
{"formula": "SrAcAgSe3", "space_group": "P2_1/m", "property": "relaxed structure and formation energy", "method": {"name": "r²SCAN+rVV10", "program": "dft", "known_error": "On compounds with a large volume per atom in our tests, it missed measured formation enthalpies by 0.06 eV per atom and volumes by 1.7% on average."}, "notes": ["A learned potential took the relaxation's first steps, and DFT finished it. No distortion of lower symmetry was looked for, except any that an order of spins or orbitals brings, so the crystal may be unstable against one.", "The values with spin–orbit coupling rest on a further run, with no atom moved. All the others leave it out.", "The hull is built from a list of measured and predicted phases of these elements, in the same method. Most of those were relaxed by a learned potential and then loosely by DFT, which in a few left the potential's cell as it was.", "In our tests the cohesive energies of 22 transition metals missed by 0.4 eV per atom on average, and a compound carries its elements' errors in proportion.", "A label such as Se1 counts that element's sites, in the structure's order.", "Our list of phases has no other structure of this formula, so none was compared.", "Actinium has no stable isotope, so this crystal is radioactive.", "r²SCAN+rVV10 puts Cu's and Ag's filled d levels too high, so such a compound's gap is typically 0.6 to 1.1 eV too narrow, and can close."], "structure": {"cell": {"a": 8.952, "b": 4.312, "c": 9.375, "beta": 100.81}, "sites": [["Ag", "2e", 0.0846, 0.25, 0.0759], ["Sr", "2e", 0.1749, 0.25, 0.7245], ["Ac", "2e", 0.6683, 0.25, 0.681], ["Se", "2e", 0.0953, 0.25, 0.3651], ["Se", "2e", 0.5832, 0.25, 0.3406], ["Se", "2e", 0.7688, 0.25, 0.0123]], "relaxed_in": "r²SCAN+rVV10", "before_relaxation": {"source": "a calculated one from the Alexandria database", "space_group": "P2_1/m", "cell": {"a": 9.02, "b": 4.352, "c": 9.481, "beta": 100.81}, "sites": [["Ag", "2e", 0.086, 0.25, 0.0782], ["Sr", "2e", 0.1757, 0.25, 0.7262], ["Ac", "2e", 0.6689, 0.25, 0.6796], ["Se", "2e", 0.096, 0.25, 0.3659], ["Se", "2e", 0.5818, 0.25, 0.3412], ["Se", "2e", 0.7684, 0.25, 0.01]]}}, "values": {"formation_energy_eV_per_atom": -1.778, "energy_above_hull_meV_per_atom": 64, "cohesive_energy_eV_per_atom": 4.62, "band_gap_eV": 1.53, "gap_is_direct": true, "least_direct_gap_eV": 1.53, "density_g_per_cm3": 6.16, "volume_Å3_per_atom": 29.62, "magnetic_order": "none", "formation_energy_with_spin_orbit_eV_per_atom": -1.775, "band_gap_with_spin_orbit_eV": 1.53, "least_direct_gap_with_spin_orbit_eV": 1.53, "dimensions_of_bonding": 3, "is_polar": false, "nearest_neighbours_Å": {"Ag–Se": 2.7, "Ac–Se": 3.07, "Sr–Se": 3.19}, "neighbours": {"Ag": "4 Se (1 at 2.70, 2 at 2.73 and 1 at 2.78 Å), 2 Ag at 2.86 Å, 1 Sr at 3.54 Å and 2 Ac at 3.58 Å [AgSe₄ tetrahedron, angles 93 to 118°]", "Sr": "7 Se at 3.19 to 3.31 Å", "Ac": "6 Se at 3.07 to 3.14 Å and 2 Ag at 3.58 Å [AcSe₆ octahedron, angles 84 to 98°]", "Se1": "1 Ag at 2.70 Å, 2 Ac at 3.11 Å and 3 Sr (2 at 3.23 and 1 at 3.31 Å)", "Se2": "3 Ac (2 at 3.10 and 1 at 3.14 Å) and 2 Sr at 3.19 Å", "Se3": "3 Ag (2 at 2.73 and 1 at 2.78 Å), 1 Ac at 3.07 Å and 2 Sr at 3.24 Å"}, "lowest_mixture_of_other_formulas": [{"formula": "AcAgSe2", "space_group": "P2_1/c", "share_of_atoms": 0.667, "formation_energy_eV_per_atom": -1.569, "structure_is_from": "Alexandria"}, {"formula": "SrSe", "space_group": "Fm-3m", "share_of_atoms": 0.333, "formation_energy_eV_per_atom": -2.388, "structure_is_from": "the Materials Project"}], "energy_above_that_mixture_meV_per_atom": 64}, "notes_on_the_results": {"notes": ["Through its 4 Se, Ag shares edges with 2 Ag, 3 Sr and 2 Ac, and corners with 2 Ag (Ag–Se–Ag 104°), 3 Sr and 1 Ac. Through its 7 Se, Sr shares faces with 2 Sr, edges with 3 Ag, 2 Sr and 4 Ac, and corners with 3 Ag and 6 Ac. Through its 6 Se, Ac shares edges with 2 Ag, 4 Sr and 4 Ac, and corners with 1 Ag and 6 Sr.", "The formation energy is relative to fcc Ag, fcc Sr (ferromagnetic in r²SCAN+rVV10, unlike the real metal; the moments lower that metal by about 8 meV per Sr atom), fcc Ac and trigonal Se.", "No moments survive from a start with parallel spins.", "The band gap is direct, at the zone-boundary point k = (0, 0, 0.5). Here k is in the reciprocal axes of the conventional cell."]}, "run_times": {"relaxation_and_ground_state": ["The learned potential PET-MAD, first guess at the structure, which DFT may not use (12 atoms): 12 s on 4 vCPUs (AMD EPYC).", "r²SCAN+rVV10 single point, 2 runs (12 atoms): 37 s (18 k-points) and 3.2 min (24 k-points, spin-polarised) on 4 vCPUs (Intel Xeon).", "r²SCAN+rVV10 single point (12 atoms, 120 k-points): 21 s on 16 vCPUs (Intel Xeon).", "r²SCAN+rVV10 relaxation (12 atoms, 24 k-points, 7 steps): 40 s on 16 vCPUs (AMD EPYC).", "r²SCAN+rVV10 single point with band energies (12 atoms, 24 k-points, bands at 84 k-points): 36 s on 16 vCPUs (Intel Xeon).", "r²SCAN+rVV10 single point with band energies (12 atoms, 24 k-points, bands at 18 k-points): 45 s on 4 vCPUs (Intel Xeon).", "r²SCAN+rVV10+SOC single point with band energies (12 atoms, 18 k-points, bands at 12 k-points): 2.5 min on 16 vCPUs (Intel Xeon).", "Together these used 85 vCPU-minutes."]}}